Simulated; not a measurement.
{"formula": "Bi2In4S9", "space_group": "P-3c1", "property": "point defect", "of": {"defect": "Pb on Bi's site"}, "method": {"name": "DD-RSH-CAM supercell at one k-point, with the atoms held where r²SCAN left them after a search in PBEsol, and corrected for its size", "program": "VASP 6.6.1, with our DFT code for the band gap and the permittivities, and pydefect 0.10.1 for the correction", "known_error": "Four deep acceptors' levels were 0.4 to 1.2 eV deeper than measured."}, "notes": ["Charges from +1 to −1 were calculated, in a supercell of 90 atoms whose images lie 11.7 Å apart. There, at one mean-value k-point, away from Γ, VASP relaxed eight defect structures with PBEsol, and then, with r²SCAN, the best at each charge that the defect held. A relaxation stops, often at its first step in the second functional, once it is predicted to gain under 4 meV more in the first or 8 meV in the second, and that gain is counted. One that runs out of steps may have up to 50 meV left. The size correction (after Kumagai and Oba) uses a static permittivity of 25 to 29 by axis.", "Spin–orbit coupling is left out, and could move a level in the 6p shell of Pb by half an eV or more, though hardly one in its 6s shell.", "Only the nearest neighbours are listed, so longer bonds may be left out.", "The remaining notes are on the crystal's structure and ground state.", "Without spin–orbit coupling, the gap in r²SCAN of a compound of Pb, Bi or Po can be far wider than the real one, as it is in PbTe and Bi₂Te₃.", "With spin–orbit coupling a gap in r²SCAN is usually too narrow, so it needn't be nearer the real one than the gap without."], "caution": "Some of these results are doubtful; see the notes after them.", "structure": {"cell": {"a": 6.765, "c": 18.208}, "sites": [["Bi", "4c", 0, 0, 0.146], ["In", "4d", "1/3", "2/3", 0.0199], ["In", "4d", "1/3", "2/3", 0.3154], ["S", "6f", 0.32, 0, 0.25], ["S", "12g", 0.0343, 0.3829, 0.919]], "relaxed_in": "r²SCAN", "starting_structure": "a calculated one from the Alexandria database"}, "values": {"host_band_gap_eV": 2.04, "stable_charges": null, "transition_levels": [{"charges": "+1/-1", "above_valence_band_eV": null, "below_conduction_band_eV": null}]}, "ground_state": {"method": "r²SCAN", "program": "our DFT code", "energy_above_hull_meV_per_atom": 54, "magnetic_order": "none"}, "notes_on_the_results": {"notes": ["VASP then ran DD-RSH-CAM on two of the defect's structures and on the perfect cell, with the atoms held. Those are the states that were stable in r²SCAN or might become so, and the hybrid hasn't tested any other charge. The valence-band top is the perfect cell's highest level, moved by r²SCAN's step from its k-point to the true top, and the gap of 2.0 eV is DD-RSH-CAM's by our DFT code. These values leave out spin–orbit coupling, which narrows the ground state's gap by 0.22 eV. DD-RSH-CAM's share of exact exchange falls from 100% at short range to 11% at long range, which is the inverse of the crystal's electronic permittivity, and is half way between at 0.4 Å.", "As the Fermi level rises through the gap, the defect's charge seems to go from +1 to −1. (+1/−1) isn't settled: at a charge of 0, the search for a trapped hole found only one that has at most a quarter of its orbital on any one atom, and whose depth this method can't give. Such a carrier can still be a small polaron that one atom shares with its neighbours. By r²SCAN or r²SCAN+rVV10, with the self-interaction taken out, most that we examined had over two thirds of their orbital on seven atoms. Whatever that state's energy, the charges +1 and −1 cross 0.60 eV above the valence-band top and 1.44 eV below the conduction-band bottom, so the acceptor level is at least that deep. The charge of +1 may not be stable at all, since the state at a charge of 0 may lie lower.", "Counting from the valence-band top, the study from r²SCAN's energies, in HSE06's gap of 2.0 eV, has (+1/−1) unsettled at 0.53 eV. Not all of that study's levels are settled.", "At a charge of −1, it has 6 S at 2.81 to 2.99 Å, where Bi had 6 S at 2.75 to 2.88 Å. At a charge of +1, it has 6 S at 2.68 to 2.82 Å, where Bi had 6 S at 2.75 to 2.88 Å.", "The remaining notes are on the crystal's structure and ground state.", "Another structure of this formula, a measured one (COD 2107395) in space group P2_1/m, lies 48 meV per atom below the crystal.", "The ground state's band edges weren't searched for again with spin–orbit coupling, so its gap with that may be too wide."]}, "run_times": {"this_property": ["Our DFT code, r²SCAN DFPT permittivity and Born charges with their ground state (30 atoms, 36 k-points, further k-points of its own for the field's response): 38 s on 16 vCPUs (AMD EPYC).", "Our DFT code, RPA@r²SCAN dielectric matrix at one q-point with its ground state (30 atoms, 4 k-points, 3,010 empty bands, 100 eV screening cutoff): 6.1 min on 16 vCPUs (Intel Xeon).", "Our DFT code, DD-RSH-CAM single point (30 atoms, 36 k-points): 5.9 min on 32 vCPUs (Intel Xeon).", "Our DFT code, DD-RSH-CAM's screened stand-in single point with band energies (30 atoms, 36 k-points, bands at 2 k-points): 7.2 min on 32 vCPUs (Intel Xeon).", "Our DFT code, r²SCAN single point (30 atoms, 36 k-points): 20 s on 4 vCPUs (AMD EPYC).", "Our DFT code, HSE06 single point with band energies (30 atoms, 36 k-points, bands at 2 k-points): 3.6 min on 32 vCPUs (AMD EPYC).", "Our DFT code, r²SCAN single point with band energies (30 atoms, 36 k-points, bands at 4 k-points): 18 s on 16 vCPUs (AMD EPYC).", "Our DFT code, r²SCAN DFPT Γ-point phonons, permittivity and Born charges with their ground state (30 atoms, 36 k-points, further k-points of its own for the field's response): 2.3 min on 16 vCPUs (AMD EPYC).", "pydefect, finite-size charge corrections, 17 runs: 2 to 4 s each on 4 vCPUs (AMD EPYC), summing to 40 s.", "Its runs, timed or not, include those on the perfect crystal, and the semilocal search for the defect's structures."]}}